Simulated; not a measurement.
{"formula": "HoRh2B2C", "space_group": "I4/mmm", "property": "plasma frequency and Fermi velocity", "method": {"name": "r²SCAN", "program": "Our DFT code and BoltzTraP2 26.3.1", "known_error": "In our tests on 28 metals, its plasma frequencies missed the measured ones by 13% in the median and were mostly too high, most of all in the magnets Fe and FeSn, at 1.7 and 2.6 times the measured."}, "notes": ["BoltzTraP2 interpolated the bands from 264 irreducible k-points. The sums over the Fermi surface are at 300 K, without spin–orbit coupling. The plasma frequency is Drude's, unscreened. All electrons are taken to have one mean free path λ, which isn't calculated. Correlations that make electrons heavier are left out.", "The remaining notes are on the crystal's structure and ground state.", "Ho is calculated as trivalent, with its 4f electrons held in the core, so their moment and levels are left out. Its PAW file is pslibrary's, regenerated with an added f projector that was set by agreement with VASP."], "structure": {"cell": {"a": 3.755, "c": 10.338}, "sites": [["Ho", "2a", 0, 0, 0], ["Rh", "4d", 0, 0.5, 0.25], ["B", "4e", 0, 0, 0.3557], ["C", "2b", 0, 0, 0.5]], "relaxed_in": "r²SCAN", "starting_structure": "a calculated one from the Materials Project"}, "values": {"plasma_frequency_eV": 4.67, "rms_fermi_velocity_1e5_m_per_s": 5.48, "resistivity_times_mean_free_path_1e-16_ohm_m2": 13.6, "lowest_plasma_frequency_eV": 4.36, "highest_plasma_frequency_eV": 4.82, "resistivity_times_mean_free_path_along_best_axis_1e-16_ohm_m2": 13.0, "resistivity_times_mean_free_path_along_worst_axis_1e-16_ohm_m2": 15.2}, "ground_state": {"method": "r²SCAN", "program": "our DFT code", "energy_above_hull_meV_per_atom": 3, "magnetic_order_without_4f_moments": "none"}, "notes_on_the_results": {"notes": ["The plasma frequency is 4.82 eV in the ab plane and 4.36 along c, with a root mean square of 4.67. On their own k-mesh, these sums have 0.34 states per eV and atom at the Fermi level.", "The resistivity times λ is 13.0 × 10⁻¹⁶ Ω m² in the ab plane and 15.2 along c, with a harmonic mean of 13.6."]}, "run_times": {"this_property": ["Our DFT code, r²SCAN single point with band energies, 3 runs (6 atoms, 800 k-points): from 15 s (bands at 100 k-points) to 19 s (bands at 264 k-points) on 4 vCPUs (AMD EPYC), summing to 51 s.", "BoltzTraP2, band interpolation and Boltzmann transport, 2 runs (6 atoms, 5 bands): 10 s (100 irreducible k-points) and 11 s (264 irreducible k-points) on 4 vCPUs (AMD EPYC).", "Together these used 4.8 vCPU-minutes."]}}